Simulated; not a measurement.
{"formula": "InAsS4", "space_group": "I-4", "property": "infrared spectrum", "method": {"name": "r²SCAN+rVV10, from the harmonic vibrations at Γ and the Born charges, with the response to a field in r²SCAN", "program": "dft", "known_error": "In our tests of r²SCAN on 200 measured infrared and Raman lines of 41 crystals, half of the frequencies were within 1.6% and nine in ten within 7%, soft ones worst, but no intensity was compared with a measurement."}, "notes": ["By symmetry, the optical modes are 3A, seen in Raman spectra alone; and 4B + 4E, seen in both Raman and infrared spectra.", "Only a few kinds of bond are examined in naming a mode's motion, so it may also stretch others.", "The lines are at their harmonic, transverse frequencies. Stability away from Γ wasn't calculated. Intensities are areas, averaged over directions and for a mole of the formula as it's written. A relative one has the largest as 100, and is null where symmetry forbids the line. Brackets give the direction of the field that is absorbed. Only the main shares of the kinetic energy are given.", "The remaining notes are on the crystal's structure and ground state.", "The gap in r²SCAN+rVV10 is typically 20 to 30% too narrow, by our tests."], "structure": {"cell": {"a": 5.703, "c": 9.33}, "sites": [["In", "2a", 0, 0, 0], ["As", "2c", 0, 0.5, 0.25], ["S", "8g", 0.2063, 0.2518, 0.3744]], "relaxed_in": "r²SCAN+rVV10", "starting_structure": "a calculated one from the Alexandria database"}, "values": {"infrared_active_lines": 8, "strongest_line_cm-1": 310, "its_intensity_km_per_mol": 505, "total_intensity_km_per_mol": 1549, "highest_polar_longitudinal_frequency_cm-1": 427, "lines": [{"frequency_cm-1": 79, "symmetry": "E (⊥ c)", "relative_intensity": 10, "raman_active": true, "kinetic_energy": "S 76%, In 20%", "motion": "turns AsS₄ groups"}, {"frequency_cm-1": 110, "symmetry": "B (∥ c)", "relative_intensity": 23, "raman_active": true, "kinetic_energy": "In 52%, S 44%"}, {"frequency_cm-1": 139, "symmetry": "A", "relative_intensity": null, "raman_active": true, "kinetic_energy": "S 100%", "motion": "bends AsS₄ groups"}, {"frequency_cm-1": 143, "symmetry": "E (⊥ c)", "relative_intensity": 8, "raman_active": true, "kinetic_energy": "S 41%, As 33%, In 26%"}, {"frequency_cm-1": 192, "symmetry": "B (∥ c)", "relative_intensity": 8, "raman_active": true, "kinetic_energy": "S 51%, As 43%", "motion": "bends AsS₄ groups"}, {"frequency_cm-1": 272, "symmetry": "A", "relative_intensity": null, "raman_active": true, "kinetic_energy": "S 100%", "motion": "turns AsS₄ groups"}, {"frequency_cm-1": 307, "symmetry": "B (∥ c)", "relative_intensity": 38, "raman_active": true, "kinetic_energy": "S 93%", "motion": "bends AsS₄ groups"}, {"frequency_cm-1": 310, "symmetry": "E (⊥ c)", "relative_intensity": 100, "raman_active": true, "kinetic_energy": "S 77%, In 18%", "motion": "stretches In–S"}, {"frequency_cm-1": 375, "symmetry": "A", "relative_intensity": null, "raman_active": true, "kinetic_energy": "S 100%", "motion": "stretches As–S symmetrically"}, {"frequency_cm-1": 396, "symmetry": "B (∥ c)", "relative_intensity": 47, "raman_active": true, "kinetic_energy": "S 71%, As 29%", "motion": "stretches As–S antisymmetrically"}, {"frequency_cm-1": 411, "symmetry": "E (⊥ c)", "relative_intensity": 72, "raman_active": true, "kinetic_energy": "S 66%, As 34%", "motion": "stretches As–S antisymmetrically"}]}, "ground_state": {"method": "r²SCAN+rVV10", "program": "dft", "energy_above_hull_meV_per_atom": 84, "magnetic_order": "none"}, "notes_on_the_results": {"notes": ["The Born charges, as means over directions and each element's atoms, are 2.97 for In, 2.92 for As and −1.47 for S. A line's dipole needn't follow from the mean Born charges, since their principal values run from −2.40 to −0.98 for S."]}, "run_times": {"this_property": ["r²SCAN+rVV10 finite-difference Γ-point phonons with their ground state (6 atoms, 5×5×5 k-mesh): 37 s on 16 vCPUs (AMD EPYC).", "r²SCAN DFPT permittivity and Born charges with their ground state (6 atoms, 5×5×5 k-mesh, further k-points of its own for the field's response): 16 s on 4 vCPUs (Intel Xeon 6975P-C).", "Together these used 11 vCPU-minutes."]}}